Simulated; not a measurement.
{"formula": "NiRh4Ir", "space_group": "Cmc2_1", "property": "Bader charges", "method": {"name": "r²SCAN, with Bader's analysis of the density", "program": "our DFT code", "known_error": "In our tests on over 100 crystals, our DFT code's and VASP's mean charges of an element differed by 0.01 e in the median, and by about 0.3 e at most, in perchlorates, where our DFT code's match a calculation with all the electrons."}, "notes": ["Sites are numbered by element in the order of the structure's list, and are given only where an element's atoms differ by 0.05 e or more.", "A Bader charge is not an oxidation state: in a salt it's usually smaller, and in an alloy it also counts how the atoms share the space.", "Our own script averages the atoms' charges, and gives any maximum of the density on a bond between two like atoms of a non-metal or metalloid to those atoms.", "Electrons between the atoms, as in an electride, count as an atom's unless the density has a maximum there.", "The values leave out spin–orbit coupling.", "The remaining notes are on the crystal's structure and ground state.", "r²SCAN can give a metal moments that are too large, or that the real one lacks, and can choose the wrong order."], "caution": "The crystal's structure or ground state is in some doubt; see the notes after the results.", "structure": {"cell": {"a": 2.681, "b": 13.899, "c": 8.653}, "sites": [["Ni", "4a", 0, 0.1669, 0], ["Rh", "4a", 0, 0.0564, 0.2438], ["Rh", "4a", 0, 0.169, 0.4973], ["Rh", "4a", 0, 0.3864, 0.2524], ["Rh", "4a", 0, 0.4987, 0.4955], ["Ir", "4a", 0, 0.2777, 0.747]], "relaxed_in": "r²SCAN", "starting_structure": "a calculated one from the Alexandria database"}, "values": {"mean_charges_e": {"Ni": 0.31, "Rh": -0.02, "Ir": -0.21}, "charges_of_unlike_sites_e": {"Rh1": -0.04, "Rh2": 0.02, "Rh3": -0.06, "Rh4": -0.02}, "mean_basin_volumes_Å3": {"Ni": 10.2, "Rh": 13.8, "Ir": 15.3}}, "ground_state": {"method": "r²SCAN", "program": "our DFT code", "energy_above_hull_meV_per_atom": 49, "magnetic_order": "ferromagnetic", "kind_of_order_is_decided_in_this_method": false}, "notes_on_the_results": {"notes": ["The remaining notes are on the crystal's structure and ground state.", "The magnetic order is undecided, since the lowest states are too close to rank with confidence."]}, "run_times": {"this_property": ["Our DFT code, r²SCAN single point with Bader charges (12 atoms, 540 k-points, spin-polarised): 1.9 min on 16 vCPUs (Intel Xeon)."]}}